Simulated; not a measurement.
{"formula": "Y12Cu6Al", "space_group": "Im-3", "property": "orbital make-up of the electronic states", "method": {"name": "r²SCAN, with Löwdin's projections of the states", "program": "our DFT code", "known_error": "In our tests on 61 crystals, our DFT code and VASP agreed within 0.05 eV on a centre and 1 point on a share nine times in ten, but another choice of orbitals often changes a share by 10 to 60% of itself, and typically moves a centre by 0.1 eV, or by 0.3 for an early metal's d and 0.7 for a metal's p."}, "notes": ["Our DFT code projects the states on free atoms' orbitals, made orthogonal by Löwdin's method, and our own script averages over energy, so counts and shares are approximate.", "A shell's centre is the mean energy of the middle 80% of its filled states, over all its element's atoms, and its marks are the means around their 10% and 90% points. Its count includes its share of the bonds, so a formally empty shell has one too.", "Energies are from the Fermi level, and states are counted down to −12 eV, or −17 for Y 4d and Al 3p. A shell may have gaps between its marks, so its centre is a mean and needn't be a level. Weight in a distant band can pull a mark far out, and the centre too.", "Densities of states are of both spins, and are converged to about 5%, except beside narrow peaks and in dips. Those at the Fermi level are averaged over about 0.1 eV, so beside a steep edge they take in its tail.", "The rest of the states lies in shells that aren't named, such as most elements' outer s, or in no orbital, as between the atoms. Most metals' empty p shells aren't projected on, so their neighbours' counts and shares take in part of that weight.", "The d shell of Y is wide enough to take in part of the neighbours' states, so its weight in the filled states and at the Fermi level can be too high."], "values": {"filled_shells": {"Y 4d": {"electrons_per_atom": 2.1, "centre_eV": -1.5, "lower_mark_eV": -3.9, "upper_mark_eV": -0.3}, "Cu 3d": {"electrons_per_atom": 9.7, "centre_eV": -3.55, "lower_mark_eV": -4.0, "upper_mark_eV": -3.0}, "Al 3p": {"electrons_per_atom": 2.8, "centre_eV": -1.55, "lower_mark_eV": -3.0, "upper_mark_eV": -0.5}}, "states_at_the_fermi_level_per_eV_per_atom": 0.49, "mean_states_per_eV_per_atom_in_ranges_from_the_fermi_level": {"−1.5 to 0 eV": 0.77, "−0.3 to 0 eV": 0.43, "0 to 0.3 eV": 0.92, "0 to 1.5 eV": 1.09}, "shares_at_the_fermi_level_percent": {"Y 4d": 71, "Cu 3d": 5, "Al 3p": 2, "the rest": 23}, "states_at_the_fermi_level_per_eV_per_atom_of_its_element": {"Y 4d": 0.55, "Cu 3d": 0.074, "Al 3p": 0.18}}, "structure": {"cell": {"a": 9.857}, "sites": [["Y", "24g", 0, 0.1873, 0.2981], ["Cu", "12e", 0.1232, 0, 0.5], ["Al", "2a", 0, 0, 0]], "relaxed_in": "r²SCAN", "starting_structure": "a calculated one from the Alexandria database"}, "ground_state": {"method": "r²SCAN", "program": "our DFT code", "energy_above_hull_meV_per_atom": 6, "magnetic_order": "none"}, "notes_on_the_results": {"notes": ["Within 1.5 eV of the Fermi level the density of states, per eV and atom and averaged over about 0.1 eV, is highest (1.61) at +0.75 eV. Within 1.5 eV of the Fermi level it is lowest (0.30) at the lower end of that range."]}, "run_times": {"this_property": ["Our DFT code, r²SCAN single point with density of states (19 atoms, 5×5×5 k-mesh, 10×10×10 k-mesh for the density of states): 36 s on 16 vCPUs (Intel Xeon)."]}}